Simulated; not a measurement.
{"material": "amorphous La₂Si₂O₇", "defect": "Fe in place of Si", "method": "These results are calculated by density functional theory, in the hybrid HSE06 unless a key names another functional. The film is modelled by 6 periodic cells, with no surface, which were chosen from 8 for a low energy, a wide gap and few dangling bonds. First the learned potential PET-MAD-S 1.6 quenched them from the melt at about 70 K/ps, with springs to keep hot anions from pairing. r²SCAN then aged each by keeping whichever of over 100 local disturbances lowered it, and r²SCAN+rVV10 relaxed it to zero stress. Plain r²SCAN then relaxed its atoms once more. Each site is a random Si atom of a cell. The film only relaxes about the defect, and isn't melted or annealed with it, so an impurity that was there during growth may be bonded otherwise. Our plane-wave PAW DFT code relaxed each charge at fixed volume and spin, first in r²SCAN (500 eV) from distorted starts and from the neighbouring charges' structures, and then in HSE06 (450 eV) from the best of those, and at some sites also from the bond that two holes make in the cell with nothing added, at Γ. Spin–orbit coupling and zero-point motion are left out. Charged cells have Kumagai and Oba's correction, and vertical levels that of Gake et al., both in our own code, with the film's dielectric constants from perturbation theory in r²SCAN, at Γ in one to three of its cells. A carrier that is trapped away from the defect gets a point charge of its own, even in a neutral cell. Where such a neutral has one pair and no spin, the defect's point charge is shifted by the dipole of the ions' moves. With a distant carrier the correction is rough, and can be off by more than the error stated below.", "known_error": "In our tests, mostly on vacancies, H and main-group guests in oxides and nitrides, a site's thermodynamic level in HSE06 moved by 0.05 eV in VASP at the same structures (root mean square), by 0.2 in a cell four times as large, and by 0.2 with 60% more starts, which moved a mean of six sites by 0.1. Most hardly moved, and a few by 1 eV or more. Those starts moved HSE06's vertical levels by 0.4 eV, and formation energies in both HSE06 and r²SCAN by 0.2, apart from two sites in Si₃N₄. Where we compared them, HSE06's gaps of such cells lay from about 1.5 eV under measured ones (SiO₂ and AlN) to about 1 over (Nb₂O₅), so whether a level near an edge is in a real film's gap isn't settled.", "check_against_measurements": "In HSE06, eleven vertical levels in amorphous oxides were 0.9 eV from measured absorption, photoemission and detrapping energies (root mean square), which misses our bar of 0.6, though an absorption also has the attraction that these leave out. The error in a change was 1.2 eV, against 2.1 for predicting none. HSE06's thermodynamic levels in two silicate glasses failed against redox potentials in melts: under 80% of pairs were in order, and changes were worse than predicting none. A melt compensates each charge and these cells don't, and the errors follow the defect's charge, by about 1 eV for each unit.", "definitions": "A level is the Fermi level at which two relaxed charges are equal in energy, whatever barrier lies between them. A vertical level keeps the atoms of its first charge, and has no attraction between electron and hole. Each method's edges are its own highest filled and lowest empty levels of the same cell with nothing added. They can be tail states, and they and the film's own traps can lie on the miscoordinated atoms that a fast quench leaves. U is the level at which a charge gains an electron less that at which it loses one. It is given only at sites where every carrier is on or beside the defect, and the spin on the Fe changes in both steps with no bond between anions made or broken, so its mean needn't be the difference of the mean levels. A carrier counts as spread if under about half of it lies in a sphere of 15 atoms' volume. So small a cell can't hold a shallow, hydrogen-like state. A state with no unpaired electron is spin-restricted. Each method has its own state of each charge, which is the lowest that it found before any correction, except that one with a spread carrier has to be 0.7 eV lower to count, and one with a carrier trapped elsewhere 0.5 eV. Charges that weren't tried can be lower, as the film itself can trap further carriers. A bond is any contact within 0.45 Å of the covalent radii's sum that no third atom bridges at over 80°. But two cations, or two anions, that have two N or O neighbours in common count as bonded only if they share a filled orbital near the gap. Formation energies have the Fermi level at the method's own valence edge, and exchange atoms with bcc Fe and Si. They leave out what the glass itself gained, where undoing the defect shows a gain. If the Fe held all the change, its formal valence would be the charge plus 4. An atom's spin or share is that in its Voronoi cell. Where a state lists contacts between the film's cations, two that have an N or O neighbour in common appear only if they share a filled orbital near the gap. A real bond can be missing from that list.", "charges_tried": ["+1", "0", "−1", "−2", "−3"], "site": "5 of 6", "place_angstrom": [2.76, 8.93, 6.3], "bonds_of_the_Si_that_was_there_in_r2scan": "O at 1.60, O at 1.60, O at 1.62, O at 1.70 Å", "the_host_cells_atoms_by_number_of_bonds_in_r2scan": {"La": {"7": 4, "8": 13, "9": 3}, "O": {"2": 2, "3": 37, "4": 31}, "Si": {"4": 20}}, "structure_before_relaxing_made_from_the_r2scan_host": {"lattice_angstrom": [[11.786, 0.058, 0.11], [0.051, 11.281, -0.24], [0.107, -0.241, 11.636]], "positions_angstrom": {"La1": [4.78, 4.21, 3.66], "La2": [4.64, 8.33, 8.77], "La3": [4.33, 10.48, 3.99], "La4": [0.31, 7.92, 4.21], "La5": [5.18, 3.74, 9.41], "La6": [7.48, 11.22, 8.01], "La7": [5.59, -0.11, 11.48], "La8": [0.71, 4.44, 2.29], "La9": [8.58, 6.7, 8.09], "La10": [9.68, 0.58, 11.57], "La11": [11.52, 8.8, 8.54], "La12": [2.45, 5.19, 6.98], "La13": [11.77, 4.0, 9.86], "La14": [10.41, 7.96, 0.88], "La15": [6.3, 6.34, 0.72], "La16": [2.99, 0.35, 8.51], "La17": [12.07, 11.17, 2.31], "La18": [8.87, 5.41, 3.88], "La19": [8.49, 3.2, 6.7], "La20": [7.99, 10.57, 2.6], "O21": [4.79, 10.36, 1.65], "O22": [6.49, 4.02, 1.76], "O23": [2.78, 7.4, 10.29], "O24": [6.23, 8.9, 3.96], "O25": [8.56, 5.87, 1.37], "O26": [8.06, 9.65, 6.59], "O27": [0.55, 6.13, 5.84], "O28": [2.44, 9.76, 0.33], "O29": [11.92, 0.78, 7.49], "O30": [6.97, 8.13, 9.32], "O31": [4.5, 5.45, 10.89], "O32": [4.48, 1.74, 5.13], "O33": [2.77, 1.44, 0.52], "O34": [9.53, 3.14, 4.54], "O35": [11.97, 8.89, 2.26], "O36": [10.41, 8.49, 6.34], "O37": [2.8, 3.29, 2.46], "O38": [3.59, 2.59, 7.53], "O39": [2.21, 9.66, 9.34], "O40": [0.2, 4.15, 7.41], "O41": [1.77, 1.69, 9.85], "O42": [11.02, 6.5, 8.27], "O43": [6.56, 6.21, 3.85], "O44": [0.2, 0.73, 0.2], "O45": [4.75, 5.94, 8.18], "O46": [3.5, 8.15, 1.96], "O47": [9.35, 1.18, 7.39], "O48": [9.44, 8.17, 9.94], "O49": [12.16, 8.43, 10.85], "O50": [7.64, 8.42, 0.37], "O51": [4.57, 5.13, 5.78], "O52": [6.71, 3.13, 4.75], "O53": [9.6, 1.11, 2.65], "O54": [2.24, 4.91, 9.64], "O55": [4.41, 5.82, 2.05], "O56": [9.76, 5.34, 6.28], "O57": [11.77, 2.39, 3.24], "O58": [9.77, 10.25, 0.97], "O59": [2.67, 7.62, 7.2], "O60": [8.24, 7.52, 5.2], "O61": [10.84, 5.45, 0.23], "O62": [4.05, 9.81, 6.74], "O63": [7.81, 10.37, 10.43], "O64": [10.66, 1.94, 9.59], "O65": [0.79, 3.28, 0.23], "O66": [5.9, 7.36, 6.23], "O67": [2.18, 6.11, 0.66], "O68": [10.77, 6.39, 3.15], "O69": [6.58, 1.52, 6.77], "O70": [6.47, 0.42, 4.32], "O71": [4.89, 1.89, 2.09], "O72": [7.13, 4.95, 10.31], "O73": [6.96, 5.07, 7.14], "O74": [2.68, 8.84, 4.7], "O75": [7.47, 2.58, 9.24], "O76": [2.68, 0.6, 3.01], "O77": [1.42, 9.88, 6.72], "O78": [2.5, 3.5, 5.28], "O79": [9.9, 3.74, 2.1], "O80": [10.26, 10.76, 8.91], "O81": [7.21, 1.38, 1.05], "O82": [5.1, -0.34, 9.29], "O83": [2.03, 6.26, 3.23], "O84": [5.51, 2.39, 11.3], "O85": [0.24, 10.82, 4.57], "O86": [9.04, 3.42, 11.34], "O87": [2.29, 0.83, 6.03], "O88": [9.29, 4.47, 8.9], "O89": [9.38, 9.58, 4.1], "O90": [4.91, 8.66, 11.22], "Si91": [6.12, 2.6, 1.15], "Si92": [6.63, 7.56, 4.73], "Si93": [2.94, 5.83, 10.77], "Si94": [0.93, 11.26, 5.9], "Si95": [3.02, 6.6, 2.03], "Si96": [10.56, 0.88, 8.4], "Si97": [10.17, 2.49, 3.23], "Si98": [5.58, 5.83, 6.78], "Si99": [6.15, 1.7, 5.23], "Si100": [3.16, 2.26, 5.98], "Si101": [3.22, 1.8, 2.07], "Si102": [3.91, 9.25, 0.87], "Si103": [1.92, 8.78, 10.65], "Si104": [1.44, 1.59, 11.42], "Si105": [9.08, 8.95, 5.56], "Si106": [8.24, 3.81, 9.94], "Si107": [8.0, 8.72, 10.49], "Si108": [11.24, 5.53, 6.93], "Si109": [9.53, 4.71, 0.82], "Fe110": [2.76, 8.93, 6.3]}}, "gap_in_hse06_ev": 5.53, "gap_in_r2scan_ev": 4.51, "levels": [{"charges": "+1/0", "above_valence_edge_in_hse06_ev": 1.76, "below_conduction_edge_in_hse06_ev": 3.77, "above_valence_edge_in_r2scan_ev": 0.46, "notes_on_hse06": ["Here a carrier lies mainly on the film's atoms beyond the defect's first neighbours at charge +1, in a trap that the film has anyway or that the defect made."]}, {"charges": "0/−1", "above_valence_edge_in_hse06_ev": 1.29, "below_conduction_edge_in_hse06_ev": 4.24, "above_valence_edge_in_r2scan_ev": 1.36}, {"charges": "−1/−2", "above_valence_edge_in_hse06_ev": 3.52, "below_conduction_edge_in_hse06_ev": 2.01, "above_valence_edge_in_r2scan_ev": 3.08}, {"charges": "−2/−3", "above_valence_edge_in_hse06_ev": 4.41, "below_conduction_edge_in_hse06_ev": 1.12, "above_valence_edge_in_r2scan_ev": 3.69}, {"charges": "+1/−1", "above_valence_edge_in_hse06_ev": 1.53, "below_conduction_edge_in_hse06_ev": 4.0, "above_valence_edge_in_r2scan_ev": 0.91, "notes_on_hse06": ["Here a carrier lies mainly on the film's atoms beyond the defect's first neighbours at charge +1, in a trap that the film has anyway or that the defect made."]}], "vertical_levels": [{"from_charge": "0", "to_charge": "−1", "above_valence_edge_in_hse06_ev": 3.12, "below_conduction_edge_in_hse06_ev": 2.41}, {"from_charge": "−1", "to_charge": "0", "above_valence_edge_in_hse06_ev": 0.0, "below_conduction_edge_in_hse06_ev": 5.53, "notes_on_hse06": ["Here it lies within the valence band."]}, {"from_charge": "−1", "to_charge": "−2", "above_valence_edge_in_hse06_ev": 4.97, "below_conduction_edge_in_hse06_ev": 0.56}, {"from_charge": "−2", "to_charge": "−1", "above_valence_edge_in_hse06_ev": 2.07, "below_conduction_edge_in_hse06_ev": 3.46}, {"from_charge": "−2", "to_charge": "−3", "above_valence_edge_in_hse06_ev": 6.17, "below_conduction_edge_in_hse06_ev": -0.64, "notes_on_hse06": ["Here it lies within the conduction band."]}, {"from_charge": "−3", "to_charge": "−2", "above_valence_edge_in_hse06_ev": 2.91, "below_conduction_edge_in_hse06_ev": 2.62}], "u_by_charge_in_hse06_ev": {"−1": 2.23, "−2": 0.89}, "states_in_hse06": [{"charge": "+1", "unpaired_electrons": 5, "carriers": "some trapped elsewhere in the film", "lowest_of_the_charges_tried_at_fermi_levels": "below 1.53 eV", "formation_energy_in_r2scan_ev": 5.06, "correction_included_in_hse06_ev": 0.27, "bonds_of_the_added_Fe": "O at 1.81, O at 1.84, O at 1.85, O at 1.94 Å", "new_bonds_between_anions": ["O35–O58 at 1.45 Å"], "atoms_with_most_spin": [{"atom": "Fe110", "spin": 4.09}, {"atom": "O62", "spin": 0.26, "from_the_added_atom_angstrom": 1.8, "bonds": "Fe at 1.84, La at 2.54, La at 2.55, La at 2.84 Å"}, {"atom": "O59", "spin": 0.25, "from_the_added_atom_angstrom": 1.8, "bonds": "Fe at 1.81, La at 2.30, La at 2.66 Å"}, {"atom": "O74", "spin": 0.22, "from_the_added_atom_angstrom": 1.8, "bonds": "Fe at 1.85, La at 2.35, La at 2.45 Å"}], "trapped_pairs": [{"what": "two holes, in a new bond", "mainly_on": [{"atom": "O35", "from_the_added_atom_angstrom": 5.0, "bonds": "O at 1.45, La at 2.40, La at 2.46, La at 2.52 Å"}, {"atom": "O58", "from_the_added_atom_angstrom": 5.4, "bonds": "O at 1.45, La at 2.49, La at 2.50 Å"}]}], "other_minima": [{"uncorrected_energy_over_this_in_hse06_ev": 0.81, "unpaired_electrons": 5}, {"uncorrected_energy_over_this_in_hse06_ev": 1.32, "unpaired_electrons": 3, "carriers": "on or beside the defect"}, {"uncorrected_energy_over_this_in_hse06_ev": 1.66, "unpaired_electrons": 1, "carriers": "on or beside the defect"}, {"uncorrected_energy_over_this_in_hse06_ev": 2.06, "unpaired_electrons": 5, "carriers": "on or beside the defect"}, {"uncorrected_energy_over_this_in_hse06_ev": 2.25, "unpaired_electrons": 5, "carriers": "on or beside the defect"}], "unpaired_electrons_tried_in_either_method": [1, 3, 5], "starts": {"HSE06": 10, "r²SCAN": 18}, "largest_force_ev_per_angstrom": 0.022, "relaxed_positions_of_atoms_that_moved_over_0.15_angstrom": {"La4": [0.37, 7.79, 4.03], "La5": [5.19, 3.85, 9.3], "La6": [7.54, 10.85, 7.84], "La9": [8.43, 6.56, 8.33], "La10": [9.64, 0.77, 11.61], "La11": [11.52, 8.77, 8.38], "La12": [2.39, 5.41, 6.8], "La13": [11.95, 3.85, 9.76], "La14": [10.36, 7.65, 0.68], "La17": [12.46, 11.42, 2.61], "La18": [9.11, 5.37, 3.82], "La19": [8.33, 3.09, 6.71], "La20": [8.17, 10.42, 3.17], "O21": [4.62, 10.45, 1.65], "O26": [8.75, 8.79, 7.39], "O27": [0.26, 5.94, 5.47], "O28": [2.28, 9.66, 0.43], "O29": [11.64, 1.36, 7.51], "O30": [6.94, 8.14, 9.59], "O31": [4.61, 5.59, 10.85], "O32": [4.45, 1.5, 5.3], "O33": [2.71, 1.34, 0.62], "O34": [9.37, 3.0, 4.4], "O35": [11.56, 9.19, 2.08], "O36": [10.86, 8.74, 5.89], "O38": [3.74, 2.69, 7.6], "O39": [2.41, 9.69, 9.44], "O40": [0.26, 4.34, 7.4], "O41": [1.69, 1.49, 9.89], "O42": [10.78, 6.61, 7.97], "O43": [6.89, 6.18, 3.88], "O44": [0.11, 0.72, 0.39], "O45": [4.63, 6.19, 8.01], "O47": [9.11, 1.17, 7.78], "O48": [9.45, 8.02, 10.14], "O50": [7.82, 8.57, 0.56], "O51": [4.56, 5.6, 5.55], "O52": [6.56, 3.05, 4.89], "O53": [9.68, 0.93, 2.54], "O55": [4.57, 5.92, 2.09], "O56": [9.6, 5.16, 6.22], "O58": [10.24, 9.12, 2.69], "O59": [1.9, 7.62, 7.19], "O60": [8.58, 7.8, 4.88], "O61": [10.79, 5.29, 0.01], "O63": [8.02, 10.38, 10.51], "O64": [10.57, 1.95, 9.85], "O66": [6.4, 7.33, 6.28], "O68": [10.97, 6.27, 2.78], "O69": [6.67, 1.19, 6.69], "O70": [6.4, 0.41, 4.15], "O72": [7.29, 5.11, 10.23], "O73": [6.71, 4.91, 7.25], "O74": [2.28, 9.26, 4.43], "O75": [7.31, 2.74, 9.14], "O76": [2.82, 0.77, 3.15], "O77": [1.18, 10.39, 6.99], "O78": [2.83, 3.62, 5.26], "O79": [9.9, 3.61, 1.97], "O80": [10.47, 10.78, 8.99], "O81": [7.27, 1.52, 0.88], "O82": [5.27, -0.44, 9.31], "O85": [0.07, 11.38, 4.7], "O86": [8.88, 3.33, 11.32], "O87": [2.15, 1.16, 6.24], "O88": [9.38, 4.33, 8.87], "O89": [8.68, 10.36, 5.36], "Si91": [6.12, 2.69, 1.0], "Si92": [6.92, 7.56, 4.71], "Si94": [0.73, 11.69, 6.08], "Si96": [10.49, 0.96, 8.57], "Si99": [6.1, 1.56, 5.24], "Si100": [3.26, 2.35, 6.08], "Si105": [9.29, 8.96, 5.88], "Si107": [8.07, 8.73, 10.62], "Si108": [11.09, 5.51, 6.79], "Si109": [9.52, 4.6, 0.72], "Fe110": [2.42, 9.09, 6.26]}}, {"charge": "0", "unpaired_electrons": 4, "carriers": "on or beside the defect", "formation_energy_in_r2scan_ev": 5.53, "bonds_of_the_added_Fe": "O at 1.71, O at 1.72, O at 1.72, O at 1.94 Å", "atoms_with_most_spin": [{"atom": "Fe110", "spin": 3.29}, {"atom": "O59", "spin": 0.2, "from_the_added_atom_angstrom": 1.7, "bonds": "Fe at 1.72, La at 2.46, La at 2.46 Å"}, {"atom": "O74", "spin": 0.18, "from_the_added_atom_angstrom": 1.7, "bonds": "Fe at 1.71, La at 2.39, La at 2.70 Å"}, {"atom": "O62", "spin": 0.18, "from_the_added_atom_angstrom": 1.7, "bonds": "Fe at 1.72, La at 2.62, La at 2.70, La at 2.77 Å"}], "other_minima": [{"uncorrected_energy_over_this_in_hse06_ev": 1.41, "unpaired_electrons": 4, "carriers": "some trapped elsewhere in the film"}], "unpaired_electrons_tried_in_either_method": [0, 2, 4], "starts": {"HSE06": 3, "r²SCAN": 13}, "largest_force_ev_per_angstrom": 0.033, "relaxed_positions_of_atoms_that_moved_over_0.15_angstrom": {"O26": [8.0, 9.75, 6.43], "O27": [0.65, 6.24, 5.89], "O30": [7.01, 8.17, 9.17], "O36": [10.29, 8.43, 6.43], "O46": [3.68, 8.04, 1.79], "O50": [7.56, 8.33, 0.23], "O58": [9.63, 10.21, 0.92], "O59": [2.78, 7.55, 7.35], "O62": [4.14, 9.75, 6.61], "O73": [7.06, 5.15, 7.01], "O74": [2.63, 9.02, 4.47], "O90": [4.86, 8.82, 11.09], "Fe110": [2.78, 8.79, 6.16]}}, {"charge": "−1", "unpaired_electrons": 5, "carriers": "on or beside the defect", "lowest_of_the_charges_tried_at_fermi_levels": "above 1.53 eV and below 3.52 eV", "formation_energy_in_r2scan_ev": 6.89, "correction_included_in_hse06_ev": 0.03, "bonds_of_the_added_Fe": "O at 1.82, O at 1.83, O at 1.84, O at 1.94 Å", "atoms_with_most_spin": [{"atom": "Fe110", "spin": 4.07}, {"atom": "O62", "spin": 0.27, "from_the_added_atom_angstrom": 1.8, "bonds": "Fe at 1.84, La at 2.50, La at 2.58, La at 2.81 Å"}, {"atom": "O59", "spin": 0.25, "from_the_added_atom_angstrom": 1.8, "bonds": "Fe at 1.82, La at 2.35, La at 2.77, La at 2.78 Å"}, {"atom": "O74", "spin": 0.24, "from_the_added_atom_angstrom": 1.8, "bonds": "Fe at 1.83, La at 2.34, La at 2.48 Å"}], "unpaired_electrons_tried_in_either_method": [1, 3, 5], "starts": {"HSE06": 1, "r²SCAN": 23}, "largest_force_ev_per_angstrom": 0.018, "relaxed_positions_of_atoms_that_moved_over_0.15_angstrom": {"La2": [4.43, 8.42, 8.72], "La4": [0.46, 7.72, 4.04], "La6": [7.39, 10.77, 7.85], "La9": [8.43, 6.63, 8.32], "La10": [9.63, 0.38, 11.73], "La11": [11.6, 8.79, 8.32], "La12": [2.38, 5.35, 6.98], "La13": [11.81, 3.81, 9.87], "La17": [12.31, 11.23, 2.58], "La19": [8.4, 3.06, 6.81], "La20": [8.11, 10.62, 2.96], "O21": [4.61, 10.35, 1.62], "O22": [6.62, 3.95, 1.95], "O26": [8.72, 8.85, 7.28], "O27": [0.4, 5.97, 5.69], "O28": [2.21, 9.52, 0.51], "O29": [11.61, 1.27, 7.56], "O30": [6.79, 8.28, 9.22], "O31": [4.54, 5.57, 10.81], "O32": [4.42, 1.68, 5.28], "O34": [9.42, 3.02, 4.53], "O35": [11.54, 9.06, 2.42], "O36": [10.86, 8.68, 5.86], "O38": [3.67, 2.73, 7.63], "O40": [0.18, 4.27, 7.5], "O41": [1.64, 1.52, 9.9], "O42": [10.82, 6.63, 8.07], "O43": [6.74, 6.29, 3.77], "O44": [0.2, 0.62, 0.4], "O45": [4.67, 6.14, 8.05], "O46": [3.86, 7.87, 1.58], "O47": [9.06, 1.03, 7.83], "O48": [9.15, 7.96, 10.22], "O50": [7.03, 8.44, 0.29], "O51": [4.54, 5.5, 5.62], "O52": [6.61, 3.13, 4.98], "O53": [9.72, 1.03, 2.64], "O55": [4.46, 5.54, 1.98], "O56": [9.63, 5.21, 6.28], "O58": [9.28, 10.01, 1.03], "O59": [2.19, 7.68, 7.26], "O60": [8.52, 7.78, 4.84], "O64": [10.49, 1.88, 9.89], "O66": [6.33, 7.33, 6.23], "O67": [2.22, 5.97, 0.57], "O68": [10.89, 6.22, 3.01], "O69": [6.61, 1.26, 6.76], "O70": [6.34, 0.53, 4.2], "O72": [7.24, 5.14, 10.25], "O73": [6.76, 4.93, 7.26], "O74": [2.41, 9.21, 4.35], "O75": [7.35, 2.78, 9.19], "O77": [1.2, 10.35, 6.9], "O78": [2.68, 3.66, 5.32], "O80": [10.53, 10.68, 9.05], "O83": [2.17, 6.27, 3.09], "O84": [5.62, 2.54, 11.36], "O85": [0.03, 11.4, 4.7], "O86": [8.86, 3.44, 11.42], "O87": [2.12, 1.17, 6.24], "O89": [8.8, 10.35, 5.11], "O90": [4.61, 9.07, 10.96], "Si92": [6.85, 7.63, 4.66], "Si94": [0.7, 11.68, 6.07], "Si95": [3.16, 6.43, 1.86], "Si96": [10.44, 0.87, 8.64], "Si100": [3.18, 2.4, 6.11], "Si104": [1.39, 1.44, 11.49], "Si105": [9.29, 8.98, 5.76], "Si107": [7.73, 8.71, 10.52], "Fe110": [2.51, 9.11, 6.18]}}, {"charge": "−2", "unpaired_electrons": 4, "carriers": "on or beside the defect", "lowest_of_the_charges_tried_at_fermi_levels": "above 3.52 eV and below 4.41 eV", "formation_energy_in_r2scan_ev": 9.97, "correction_included_in_hse06_ev": 0.3, "bonds_of_the_added_Fe": "O at 1.89, O at 1.90, O at 2.01, O at 2.07 Å", "atoms_with_most_spin": [{"atom": "Fe110", "spin": 3.57}, {"atom": "O59", "spin": 0.11, "from_the_added_atom_angstrom": 1.9, "bonds": "Fe at 1.89, La at 2.32, La at 2.61, La at 2.64 Å"}, {"atom": "O74", "spin": 0.11, "from_the_added_atom_angstrom": 1.9, "bonds": "Fe at 1.90, La at 2.31, La at 2.47, La at 2.85 Å"}], "other_minima": [{"uncorrected_energy_over_this_in_hse06_ev": 0.3, "unpaired_electrons": 4}], "unpaired_electrons_tried_in_either_method": [0, 2, 4], "starts": {"HSE06": 3, "r²SCAN": 22}, "largest_force_ev_per_angstrom": 0.046, "relaxed_positions_of_atoms_that_moved_over_0.15_angstrom": {"La2": [4.36, 8.45, 8.65], "La4": [0.46, 7.72, 4.02], "La6": [7.31, 10.74, 7.85], "La9": [8.42, 6.66, 8.31], "La10": [9.66, 0.33, 11.76], "La11": [11.72, 8.8, 8.27], "La12": [2.39, 5.42, 7.0], "La13": [11.83, 3.74, 9.85], "La17": [12.39, 11.18, 2.69], "La19": [8.41, 3.04, 6.82], "La20": [8.06, 10.63, 2.94], "O21": [4.62, 10.34, 1.65], "O22": [6.66, 3.95, 1.98], "O26": [8.69, 8.87, 7.24], "O27": [0.41, 6.01, 5.7], "O28": [2.21, 9.49, 0.54], "O29": [11.54, 1.35, 7.59], "O30": [6.76, 8.31, 9.18], "O32": [4.39, 1.71, 5.31], "O34": [9.43, 3.0, 4.52], "O35": [11.5, 9.06, 2.41], "O36": [10.86, 8.71, 5.84], "O38": [3.65, 2.77, 7.64], "O40": [0.2, 4.31, 7.52], "O41": [1.64, 1.47, 9.91], "O42": [10.8, 6.67, 8.04], "O43": [6.75, 6.27, 3.78], "O44": [0.24, 0.58, 0.46], "O45": [4.69, 6.14, 8.06], "O46": [3.93, 7.84, 1.52], "O47": [9.02, 0.98, 7.88], "O48": [9.1, 7.94, 10.24], "O50": [6.95, 8.43, 0.27], "O51": [4.55, 5.53, 5.62], "O52": [6.61, 3.13, 4.98], "O53": [9.73, 1.01, 2.63], "O55": [4.47, 5.52, 1.98], "O56": [9.65, 5.19, 6.27], "O58": [9.22, 9.96, 1.03], "O59": [2.22, 7.7, 7.36], "O60": [8.53, 7.78, 4.82], "O61": [10.86, 5.28, 0.15], "O64": [10.45, 1.85, 9.94], "O65": [0.82, 3.14, 0.24], "O66": [6.37, 7.31, 6.24], "O67": [2.22, 5.95, 0.57], "O68": [10.9, 6.18, 3.01], "O69": [6.6, 1.29, 6.77], "O70": [6.31, 0.53, 4.22], "O72": [7.24, 5.16, 10.22], "O73": [6.78, 4.91, 7.25], "O74": [2.23, 9.42, 4.19], "O75": [7.35, 2.79, 9.17], "O76": [2.77, 0.73, 3.09], "O77": [1.15, 10.43, 6.91], "O78": [2.69, 3.72, 5.31], "O80": [10.59, 10.66, 9.06], "O82": [5.14, -0.13, 9.26], "O83": [2.2, 6.3, 3.09], "O84": [5.67, 2.57, 11.37], "O85": [-0.06, 11.53, 4.73], "O86": [8.84, 3.46, 11.42], "O87": [2.05, 1.26, 6.25], "O88": [9.4, 4.37, 8.95], "O89": [8.8, 10.35, 5.06], "O90": [4.58, 9.13, 10.94], "Si92": [6.86, 7.62, 4.67], "Si94": [0.64, 11.75, 6.1], "Si95": [3.18, 6.43, 1.85], "Si96": [10.42, 0.85, 8.68], "Si100": [3.16, 2.45, 6.12], "Si104": [1.42, 1.4, 11.5], "Si105": [9.29, 9.0, 5.74], "Si107": [7.68, 8.71, 10.52], "Fe110": [2.43, 9.05, 6.05]}}, {"charge": "−3", "unpaired_electrons": 3, "carriers": "on or beside the defect", "lowest_of_the_charges_tried_at_fermi_levels": "above 4.41 eV", "formation_energy_in_r2scan_ev": 13.66, "correction_included_in_hse06_ev": 0.65, "bonds_of_the_added_Fe": "O at 1.82, O at 1.91, O at 2.16 Å", "atoms_with_most_spin": [{"atom": "Fe110", "spin": 3.01}], "other_minima": [{"uncorrected_energy_over_this_in_hse06_ev": 0.74, "unpaired_electrons": 5, "carriers": "some trapped elsewhere in the film"}], "unpaired_electrons_tried_in_either_method": [1, 3, 5], "starts": {"HSE06": 2, "r²SCAN": 20}, "largest_force_ev_per_angstrom": 0.023, "relaxed_positions_of_atoms_that_moved_over_0.15_angstrom": {"La2": [4.48, 8.15, 8.83], "La3": [4.26, 10.41, 3.87], "La4": [0.53, 7.7, 4.01], "La5": [5.0, 3.63, 9.51], "La6": [7.42, 10.48, 7.82], "La7": [5.51, -0.01, 11.28], "La9": [8.6, 6.51, 8.32], "La10": [9.57, 0.24, 11.8], "La11": [11.62, 8.83, 8.33], "La12": [2.59, 5.35, 6.92], "La13": [11.85, 3.68, 9.82], "La15": [6.41, 6.03, 0.65], "La17": [12.4, 11.22, 2.8], "La19": [8.35, 2.96, 6.82], "La20": [8.11, 10.65, 3.12], "O21": [4.57, 10.44, 1.56], "O22": [6.82, 3.75, 2.39], "O23": [2.48, 7.37, 10.32], "O25": [8.7, 5.9, 1.41], "O26": [8.96, 8.69, 7.35], "O28": [2.17, 9.56, 0.53], "O29": [11.43, 1.32, 7.67], "O30": [6.91, 8.13, 9.14], "O31": [4.51, 5.8, 10.76], "O32": [4.3, 1.31, 5.61], "O33": [2.64, 1.3, 0.6], "O34": [9.32, 2.96, 4.5], "O35": [11.48, 9.11, 2.47], "O36": [10.94, 8.66, 5.78], "O37": [2.87, 3.37, 2.35], "O38": [3.54, 2.86, 7.61], "O39": [2.11, 9.71, 9.48], "O40": [0.4, 4.24, 7.49], "O41": [1.44, 1.4, 9.94], "O42": [11.01, 6.57, 8.1], "O43": [6.78, 6.3, 3.81], "O44": [0.1, 0.55, 0.54], "O45": [4.93, 5.89, 8.01], "O46": [3.75, 7.99, 1.75], "O47": [8.92, 0.99, 8.01], "O48": [9.22, 7.96, 10.28], "O49": [11.95, 8.5, 10.85], "O50": [6.99, 8.22, 0.21], "O51": [4.64, 5.56, 5.55], "O52": [6.33, 3.03, 5.25], "O55": [4.56, 5.64, 2.0], "O56": [9.88, 5.14, 6.24], "O58": [9.06, 9.91, 1.19], "O60": [8.55, 7.76, 4.86], "O61": [10.88, 5.29, 0.13], "O62": [5.14, 10.35, 8.51], "O63": [7.69, 10.25, 10.35], "O64": [10.4, 1.81, 10.07], "O65": [0.73, 3.11, 0.27], "O66": [6.26, 7.48, 6.19], "O67": [2.26, 5.98, 0.66], "O68": [10.94, 6.16, 3.06], "O69": [6.68, 1.0, 6.75], "O70": [6.21, 0.57, 4.14], "O71": [4.92, 1.94, 1.79], "O72": [7.41, 5.29, 10.09], "O73": [7.15, 5.12, 6.82], "O74": [2.15, 9.6, 4.22], "O75": [7.23, 2.86, 9.15], "O76": [2.84, 0.83, 3.14], "O77": [1.09, 10.38, 6.96], "O78": [2.85, 3.57, 5.2], "O80": [10.47, 10.63, 9.13], "O81": [7.22, 1.42, 0.85], "O82": [4.48, 1.47, 9.98], "O83": [2.26, 6.21, 3.18], "O84": [5.97, 3.38, 11.64], "O85": [-0.16, 11.54, 4.81], "O86": [8.8, 3.52, 11.41], "O87": [1.91, 1.29, 6.36], "O88": [9.43, 4.18, 8.89], "O89": [8.74, 10.29, 5.31], "O90": [4.58, 9.03, 10.99], "Si91": [6.33, 2.72, 1.26], "Si92": [6.87, 7.66, 4.65], "Si94": [0.56, 11.71, 6.19], "Si95": [3.21, 6.47, 1.93], "Si96": [10.32, 0.85, 8.78], "Si98": [5.77, 5.93, 6.62], "Si99": [5.95, 1.49, 5.43], "Si100": [3.12, 2.34, 6.15], "Si102": [3.78, 9.29, 0.79], "Si103": [1.71, 8.79, 10.72], "Si104": [1.26, 1.35, 11.54], "Si105": [9.37, 8.9, 5.8], "Si107": [7.73, 8.58, 10.5], "Fe110": [2.43, 8.98, 6.0]}}]}